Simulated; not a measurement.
{"formula": "Ga3O3(AsO4)", "space_group": "R3m", "property": "relaxed structure and formation energy", "method": {"name": "r²SCAN", "program": "dft", "known_error": "On oxides and halides in our tests, it missed measured formation enthalpies by 0.07 eV per atom and volumes by 1% on average. Its competing phases and elements may have used any of our builds. Put on one zero, their energies agreed within 0.13 meV per atom in nine of ten, but about one magnetic run in fifty ended in another state."}, "notes": ["A learned potential took the relaxation's first steps, and DFT finished it. No distortion of lower symmetry was looked for, except any that an order of spins or orbitals brings, so the crystal may be unstable against one.", "The hull is built from a list of measured and predicted phases of these elements, in the same method. Most of those were relaxed by a learned potential and then loosely by DFT, which in a few left the potential's cell as it was.", "A label such as O1 counts that element's sites, in the structure's order.", "The formation energy is relative to α-Ga, black As (not its usual form) and O₂ molecules.", "Our list of phases has no other structure of this formula, so none was compared.", "The gap in r²SCAN is typically 20 to 30% too narrow, by our tests."], "values": {"formation_energy_eV_per_atom": -1.832, "energy_above_hull_meV_per_atom": 16, "cohesive_energy_eV_per_atom": 4.68, "band_gap_eV": 3.42, "gap_is_direct": false, "least_direct_gap_eV": 3.52, "density_g_per_cm3": 5.18, "volume_Å3_per_atom": 11.55, "magnetic_order": "none", "dimensions_of_bonding": 3, "is_polar": true, "nearest_neighbours_Å": {"As–O": 1.66, "Ga–O": 1.87}, "neighbours": {"Ga": "5 O at 1.87 to 2.09 Å [GaO₅ trigonal bipyramid]", "As": "4 O (3 at 1.66 and 1 at 1.72 Å) [AsO₄ tetrahedron, angles 102 to 116°]", "O1": "1 As at 1.72 Å and 3 Ga at 2.09 Å", "O2": "3 Ga (1 at 1.88 and 2 at 1.92 Å)", "O3": "1 As at 1.66 Å and 1 Ga at 1.87 Å (As–O–Ga 143°)"}, "shortest_distances_of_other_pairs_Å": {"Ga–Ga": 3.08}, "lowest_mixture_of_other_formulas": [{"formula": "GaAsO4", "space_group": "P3_121", "share_of_atoms": 0.545, "formation_energy_eV_per_atom": -1.65, "structure_is_from": "the Materials Project"}, {"formula": "Ga2O3", "space_group": "C2/m", "share_of_atoms": 0.455, "formation_energy_eV_per_atom": -2.087, "structure_is_from": "the Materials Project"}], "energy_above_that_mixture_meV_per_atom": 16}, "structure": {"cell": {"a": 8.02, "c": 6.842}, "sites": [["Ga", "9b", 0.1281, 0.8719, 0], ["As", "3a", 0, 0, 0.5887], ["O", "3a", 0, 0, 0.8407], ["O", "9b", 0.2064, 0.7936, 0.7751], ["O", "9b", 0.2168, 0.7832, 0.2048]], "relaxed_in": "r²SCAN", "before_relaxation": {"source": "a calculated one, made by putting other elements into a structure from the Materials Project or the Crystallography Open Database and relaxing it with the learned potential PET-OMat", "space_group": "R3m", "cell": {"a": 8.151, "c": 6.944}, "sites": [["Ga", "9b", 0.1281, 0.8719, 0], ["As", "3a", 0, 0, 0.587], ["O", "3a", 0, 0, 0.8411], ["O", "9b", 0.2069, 0.7931, 0.7754], ["O", "9b", 0.216, 0.784, 0.2061]]}}, "notes_on_the_results": {"notes": ["Through its 5 O, Ga shares edges with 2 Ga, and corners with 4 Ga (Ga–O–Ga 125°) and 2 As. Through its 4 O, As shares corners with 6 Ga.", "The relaxed crystal is itself among the listed phases, one built by analogy with a form of Ga₃PO₇.", "No moments survive from a start with parallel spins.", "The band gap is indirect, from the zone-boundary point k = (0.5, 0, 0.5) to Γ. The least direct gap lies at Γ. Here k is in the reciprocal axes of the conventional cell."]}, "run_times": {"relaxation_and_ground_state": ["The learned potential PET-MAD, first guess at the structure, which DFT may not use (11 atoms): 10 s on 4 vCPUs (AMD EPYC).", "r²SCAN single point, 2 runs (11 atoms): 18 s (100 k-points, spin-polarised) and 18 s (7×7×7 k-mesh) on 4 vCPUs (AMD EPYC).", "r²SCAN relaxation (11 atoms, 100 k-points, 5 steps): 11 s on 4 vCPUs (AMD EPYC).", "r²SCAN single point with band energies, 3 runs (11 atoms, 100 k-points): from 7 s (bands at 21 k-points) to 15 s (bands at 67 k-points) on 4 vCPUs (AMD EPYC), summing to 30 s.", "Together these used 5.8 vCPU-minutes."]}}